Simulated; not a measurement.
{"formula": "K2GaP2", "space_group": "P2_1/c", "property": "orbital make-up of the electronic states", "method": {"name": "r²SCAN+rVV10, with Löwdin's projections of the states", "program": "our DFT code", "known_error": "In our tests on 61 crystals, our DFT code and VASP agreed within 0.05 eV on a centre and 1 point on a share nine times in ten, but another choice of orbitals often changes a share by 10 to 60% of itself, and typically moves a centre by 0.1 eV, or by 0.3 for an early metal's d and 0.7 for a metal's p."}, "notes": ["Our DFT code projects the states on free atoms' orbitals, made orthogonal by Löwdin's method, and our own script averages over energy, so counts and shares are approximate.", "A shell's centre is the mean energy of the middle 80% of its filled states, over all its element's atoms, and its marks are the means around their 10% and 90% points. Its count includes its share of the bonds, so a formally empty shell has one too.", "Energies are from the valence-band top, and states are counted down to −17 eV. A shell may have gaps between its marks, so its centre is a mean and needn't be a level. Weight in a distant band can pull a mark far out, and the centre too.", "The shares of the highest filled and the lowest empty state are means over any states that are degenerate with them. Those within 0.3 eV can differ, since a flatter band nearby can outweigh that state.", "The rest of the states lies in shells that aren't named, such as most elements' outer s, or in no orbital, as between the atoms. Most metals' empty p shells aren't projected on, so their neighbours' counts and shares take in part of that weight.", "The remaining notes are on the crystal's structure and ground state.", "The gap in r²SCAN+rVV10 is typically 20 to 30% too narrow, by our tests."], "values": {"filled_shells": {"K 3p": {"electrons_per_atom": 6.0, "centre_eV": -14.54, "lower_mark_eV": -14.7, "upper_mark_eV": -14.4}, "Ga 4s": {"electrons_per_atom": 1.1, "centre_eV": -7.22, "lower_mark_eV": -11.3, "upper_mark_eV": -3.7}, "Ga 4p": {"electrons_per_atom": 2.0, "centre_eV": null, "lower_mark_eV": null, "upper_mark_eV": -1.0}, "P 3p": {"electrons_per_atom": 4.1, "centre_eV": -2.29, "lower_mark_eV": -5.8, "upper_mark_eV": -0.7}}, "shares_within_0.3_eV_of_the_valence_band_top_percent": {"P 3p": 85, "Ga 4p": 8, "the rest": 7}, "shares_within_0.3_eV_of_the_conduction_band_bottom_percent": {"Ga 4p": 54, "P 3p": 21, "Ga 4s": 1, "the rest": 24}, "shares_of_the_highest_filled_state_percent": {"P 3p": 89, "Ga 4p": 4, "the rest": 7}, "shares_of_the_lowest_empty_state_percent": {"Ga 4p": 57, "P 3p": 19, "the rest": 24}}, "structure": {"cell": {"a": 8.567, "b": 13.953, "c": 10.827, "beta": 118.54}, "sites": [["K", "4e", 0.0089, 0.1158, 0.0643], ["K", "4e", 0.0711, 0.6352, 0.8987], ["K", "4e", 0.281, 0.1111, 0.4714], ["K", "4e", 0.4827, 0.1275, 0.96], ["Ga", "4e", 0.3579, 0.7147, 0.7494], ["Ga", "4e", 0.4943, 0.0603, 0.2596], ["P", "4e", 0.1333, 0.6853, 0.2203], ["P", "4e", 0.2309, 0.5383, 0.2214], ["P", "4e", 0.2947, 0.554, 0.7476], ["P", "4e", 0.387, 0.2149, 0.2231]], "relaxed_in": "r²SCAN+rVV10", "starting_structure": "a measured one from the Crystallography Open Database"}, "ground_state": {"method": "r²SCAN+rVV10", "program": "our DFT code", "energy_above_hull_meV_per_atom": 0, "magnetic_order": "none"}, "notes_on_the_results": {"notes": ["Part of Ga 4p lies far down, among the s bands, which pull its lower mark down to −10.7 eV, and can pull its centre too, which comes out at −4.29 eV, so neither is given as a value.", "The highest energy at which K 3p holds most of the states is −14.36 eV, and the next band begins 2.30 eV above that."]}, "run_times": {"this_property": ["Our DFT code, r²SCAN+rVV10 single point with density of states (40 atoms, 3×3×3 k-mesh, 168-point k-mesh for the density of states): 4.0 min on 16 vCPUs (AMD EPYC)."]}}